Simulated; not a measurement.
{"formula": "VGe2", "space_group": "P6_222", "property": "dilute substitutional solute", "of": {"solute": "Pd"}, "method": {"name": "r²SCAN supercell, relaxed in a fixed cell and corrected for its strain", "program": "dft", "known_error": "In pure non-magnetic metals, plain r²SCAN missed 22 measured heats of solution by 0.13 eV on average and up to 0.5, 32 changes of volume by 0.6 Å³ and up to 3.8, with transition metals' the worst, and 18 bindings with a vacancy by 0.07 eV and up to 0.2, and all three heats at saturation were 0.3 to 0.7 eV too high; no compound was checked; no magnet was checked in this functional."}, "notes": ["One atom of Pd took the place of one of Ge or V in a ferromagnetic supercell of 72 atoms that repeats every 9.6 Å, and the atoms were relaxed in the fixed cell. Each of two unlike sites was calculated."], "caution": "Some of these results are doubtful; see the notes after them.", "structure": {"cell": {"a": 4.775, "c": 6.582}, "sites": [["V", "3c", 0.5, 0, 0], ["Ge", "6i", 0.1662, 0.3324, 0]], "relaxed_in": "r²SCAN", "starting_structure": "a calculated one from the Materials Project"}, "values": {"heat_of_solution_from_its_element_eV": null, "heat_of_solution_at_saturation_eV": null, "change_of_volume_Å3_per_solute_atom": null}, "ground_state": {"method": "r²SCAN", "program": "dft", "energy_above_hull_meV_per_atom": 95, "magnetic_order": "ferromagnetic"}, "notes_on_the_results": {"notes": ["With the Pd on Ge, a check fails. It changes the moments of atoms over 5.4 Å away by up to 1.1 μB, so the supercell has left the crystal's magnetic state. So the numbers below are only as calculated, and none counts as a value.", "Its heat of solution on Ge is 0.18 eV, counted from fcc Pd (space group Fm-3m, ferromagnetic in r²SCAN, unlike the real metal; the moments lower that metal by about 10 meV per Pd atom). By these energies the host lies above a mixture of other phases, and so can't grow in equilibrium. The conditions that those would set stand in for its growth, with a chemical potential, counted from the element at 0 K, of 0.00 eV for Ge. The heat would be 0.51 eV on V. At saturation the heat on Ge is 1.02 eV, with chemical potentials, counted from the elements at 0 K, of −0.84 eV for Pd and 0.00 eV for Ge, in equilibrium with elemental Ge and solid PdGe from the Materials Project. The higher the heat at saturation, the less dissolves. The host lies 95 meV per atom above its competing phases of other formulas, and is taken as level with them for the chemical potentials, which is a convention: setting them by the host and some of those phases could move a heat by many times that much.", "With the Pd on Ge, relaxing moves the nearest atoms: 5 Ge by 0.13 Å inwards on average; 5 V by 0.11 Å outwards on average. The Pd ends 0.04 Å off the site, and as nearest neighbours has 5 Ge at 2.52 to 2.67 Å and 5 V at 2.73 to 2.84 Å. By the cell's stress and the host's bulk modulus, each atom of Pd would swell the crystal by 2.4 Å³, or 16% of a mean atom's volume. The Pd has next to no moment. It changes the crystal's net moment by −4.88 μB.", "On V the Pd would change the volume by +5.8 Å³, and has 10 Ge at 2.65 to 2.83 Å.", "No site between the atoms was calculated. Each cell was relaxed again after the Pd had been pushed 0.3 Å off its place, so that no symmetry could hold it. That gained no more than 0.02 eV. A lower form may still have been missed. Zero-point motion and the entropy of vibrations are left out.", "The remaining notes are on the crystal's structure and ground state.", "Learned potentials relaxed some other structures of this formula and put them higher, and DFT didn't calculate them, so one may still be lower.", "DFT often gives a metal weak moments that the real one lacks, so this one's may not be real."]}, "run_times": {"this_property": ["Choice of a supercell: 3 s on 16 vCPUs (AMD EPYC).", "r²SCAN single point (9 atoms, 1,440 k-points, spin-polarised): 17 s on 16 vCPUs (AMD EPYC).", "r²SCAN single point, 2 runs (9 atoms, 1,440 k-points, spin-polarised): 36 to 78 s each on 4 vCPUs (Intel Xeon).", "r²SCAN single point, 6 runs (72 atoms, spin-polarised): from 2.2 min (18 k-points) to 19 min (180 k-points) on 16 vCPUs (AMD EPYC), summing to 40 min.", "r²SCAN relaxation in a fixed cell, 6 runs (72 atoms, 18 k-points, spin-polarised): from 2.3 min (4 steps) to 7.7 min (6 steps) on 16 vCPUs (AMD EPYC), summing to 28 min.", "Together these used 18 vCPU-hours.", "Its runs, timed or not, include those on the perfect crystal, but not any shared ones behind its elements' energies and its competing phases."]}}